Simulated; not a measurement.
{"formula": "KMnPO4", "space_group": "P-1", "property": "dielectric response", "method": {"name": "r²SCAN+U (U = 1.7 eV on Mn) finite displacements for the vibrations and the Born charges, by forces and Berry phases, and HSE06 perturbation theory for the electronic permittivity, at 0 K, in its magnetic order", "program": "dft", "known_error": "In our tests of this method on magnetic insulators in which HSE06 gave a value, most of them with a U, the electronic permittivity was typically 5% from the measured one (12 crystals, whose mean errors reached 10%), and the static one typically 7% (15, many measured at room temperature, whose mean errors reached 21%)."}, "notes": ["Perturbation theory here doesn't take r²SCAN with spin, so the electronic permittivity is HSE06's, on the same structure.", "The indices and the reflectance, at normal incidence, hold well below the gap and above the vibrations, and the polarisability is by Clausius and Mossotti's relation. A single permittivity is a mean over directions, and the single index and the reflectance follow from the mean electronic permittivity. The principal indices are listed lowest first, and the birefringence is their spread.", "Tensors have x along a and y in the plane of a and b, and a Born tensor is that of the atom at its site's listed position, with a row for each direction of the field. An element's sites are numbered in the structure's order.", "The listed frequencies are harmonic, at Γ and transverse, with each degenerate set given once. Stability away from Γ wasn't calculated.", "The remaining notes are on the crystal's structure and ground state.", "In our tests on oxides of divalent Mn or Ni, the gap in r²SCAN with a U was mostly too narrow, by up to 1.8 eV.", "r²SCAN+U can choose the wrong magnetic order, or give one to a crystal that really has none."], "caution": "The crystal's structure or ground state is in some doubt; see the notes after the results.", "values": {"static_permittivity": 7.38, "electronic_permittivity": 2.46, "ionic_permittivity": 4.91, "refractive_index": 1.57, "principal_refractive_indices": [1.559, 1.566, 1.584], "birefringence": 0.025, "reflectance_below_the_gap": 0.049, "electronic_polarisability_Å3_per_formula_unit": 8.21, "static_permittivity_tensor": [[9.15, 0.44, -0.49], [0.44, 6.78, 0.05], [-0.49, 0.05, 6.2]], "electronic_permittivity_tensor": [[2.51, -0.01, -0.01], [-0.01, 2.43, 0.01], [-0.01, 0.01, 2.45]], "born_charges_e": [{"site": "K1", "mean": 1.21, "tensor": [[1.17, -0.02, 0], [-0.06, 1.27, -0.05], [-0.02, -0.02, 1.2]]}, {"site": "K2", "mean": 1.21, "tensor": [[1.2, -0.04, 0.04], [-0.04, 1.24, 0.01], [0.02, 0.03, 1.19]]}, {"site": "Mn1", "mean": 2.11, "tensor": [[2.23, -0.11, -0.16], [-0.04, 2.03, -0.06], [0.16, -0.19, 2.08]]}, {"site": "Mn2", "mean": 2.17, "tensor": [[2.39, -0.04, -0.07], [0.06, 2.03, 0.4], [-0.01, 0.03, 2.08]]}, {"site": "P1", "mean": 3.23, "tensor": [[3.51, 0.22, 0.02], [0.12, 2.87, -0.41], [-0.07, 0.28, 3.31]]}, {"site": "P2", "mean": 3.36, "tensor": [[3.42, 0.14, 0.31], [-0.12, 3.37, -0.01], [-0.39, 0.38, 3.29]]}, {"site": "O1", "mean": -1.66, "tensor": [[-2.33, -0.2, -0.52], [-0.16, -1.33, -0.07], [-0.5, -0.15, -1.31]]}, {"site": "O2", "mean": -1.69, "tensor": [[-2.47, -0.14, 0.46], [-0.11, -1.21, -0.06], [0.58, -0.11, -1.4]]}, {"site": "O3", "mean": -1.66, "tensor": [[-1.13, 0.09, 0.1], [0.11, -1.28, 0.33], [0.07, 0.11, -2.58]]}, {"site": "O4", "mean": -1.62, "tensor": [[-1.12, -0.15, -0.04], [-0.11, -2.49, 0.29], [0.04, 0.22, -1.24]]}, {"site": "O5", "mean": -1.68, "tensor": [[-1.49, -0.19, 0.14], [-0.18, -2.17, 0.28], [0.14, 0.22, -1.38]]}, {"site": "O6", "mean": -1.69, "tensor": [[-1.28, 0.29, 0.17], [0.37, -1.73, -0.72], [0.31, -0.74, -2.07]]}, {"site": "O7", "mean": -1.68, "tensor": [[-1.98, -0.12, -0.73], [-0.11, -1.13, -0.04], [-0.62, -0.09, -1.91]]}, {"site": "O8", "mean": -1.62, "tensor": [[-2.11, 0.27, 0.28], [0.28, -1.48, 0.12], [0.3, 0.02, -1.26]]}], "infrared_active_frequencies_cm-1": [46, 75, 79, 91, 94, 105, 113, 123, 131, 138, 143, 152, 170, 186, 229, 256, 260, 271, 296, 317, 341, 415, 423, 451, 465, 539, 559, 565, 594, 600, 609, 945, 953, 992, 997, 1013, 1036, 1060, 1096], "permittivity_that_each_adds": [0.24, 0.16, 0.45, 0.51, 0.77, 0.06, 0.08, 0.09, 0.17, 0.1, 0.14, 0.36, 0.01, 0.13, 0.21, 0.19, 0.15, 0.15, 0.16, 0.04, 0.08, 0.02, 0.01, 0.04, 0.01, 0.03, 0.02, 0.02, 0.06, 0.05, 0.0, 0.0, 0.0, 0.09, 0.09, 0.12, 0.06, 0.02, 0.01], "other_optical_frequencies_cm-1": [36, 57, 62, 85, 89, 90, 102, 110, 115, 123, 127, 129, 148, 158, 160, 193, 202, 231, 249, 266, 276, 293, 316, 334, 419, 428, 454, 461, 551, 565, 578, 585, 602, 618, 943, 953, 991, 1007, 1018, 1039, 1059, 1073], "highest_polar_longitudinal_frequency_cm-1": 1124}, "structure": {"cell": {"a": 5.49, "b": 8.647, "c": 8.846, "alpha": 87.6, "beta": 89.26, "gamma": 87.82}, "sites": [["K", "2i", 0.2175, 0.0079, 0.1702], ["K", "2i", 0.2387, 0.502, 0.3196], ["Mn", "2i", 0.2759, 0.6756, 0.8951], ["Mn", "2i", 0.312, 0.1552, 0.5816], ["P", "2i", 0.2174, 0.7974, 0.5546], ["P", "2i", 0.23, 0.2996, 0.9069], ["O", "2i", -0.0025, 0.7201, 0.4883], ["O", "2i", 0.0392, 0.7413, 0.0627], ["O", "2i", 0.1737, 0.8282, 0.7234], ["O", "2i", 0.2405, 0.4582, 0.8222], ["O", "2i", 0.2641, 0.9531, 0.4667], ["O", "2i", 0.3523, 0.1727, 0.8112], ["O", "2i", 0.3619, 0.3019, 0.0606], ["O", "2i", 0.4491, 0.6941, 0.5328]], "relaxed_in": "r²SCAN+U (U = 1.7 eV on Mn)", "starting_structure": "a calculated one from the Materials Project"}, "ground_state": {"method": "r²SCAN+U", "program": "dft", "energy_above_hull_meV_per_atom": 0, "magnetic_order": "antiferromagnetic"}, "notes_on_the_results": {"notes": ["Of the 4.91 that the ions add to the mean permittivity, 0.77 comes from the vibration at 94 cm⁻¹ (kinetic energy 43% O, 38% K and 17% Mn), 0.51 from that at 91 cm⁻¹ (36% K, 34% O and 27% Mn) and 0.45 from that at 79 cm⁻¹ (40% O, 30% K, 19% Mn and 12% P). The lowest vibration that adds 0.1 or more is at 46 cm⁻¹ (42% O, 27% K and 24% Mn), and adds 0.24. The polar vibrations' mean frequency, weighted by what each adds and taken over inverse squares, is 106 cm⁻¹.", "The lowest optical vibration's kinetic energy is 64% O, 20% K and 11% Mn, and the highest one's 58% O and 42% P.", "The structure's symmetry forbids piezoelectricity.", "For comparison, the crystal was relaxed again and calculated wholly in PBEsol, with a U of 3.9 eV on Mn. Its volume there is 0.5% larger. Its gap on the k-mesh is then 3.49 eV. That gives a mean electronic permittivity of 2.66 and a static one of 8.12, with the lowest vibration at 37 cm⁻¹. That relaxation, and any run in PBEsol with phonons or Berry phases, count in this record's times, but not in its values.", "The remaining notes are on the crystal's structure and ground state.", "In rougher runs, whose k-points may differ, another magnetic order lies only 1.5 meV per Mn above the one that is given, and has a gap in r²SCAN+U that is about 0.4 eV narrower."]}, "run_times": {"this_property": ["r²SCAN+U finite-difference Γ-point phonons with their ground state (56 atoms, 18 k-points, spin-polarised): 72 min on 16 vCPUs (Intel Xeon).", "r²SCAN+U single point with Berry-phase polarisation, 85 runs (56 atoms, 3×3×3 k-mesh, spin-polarised): 39 s to 3.0 min each on 16 vCPUs, summing to 2.2 h.", "HSE06 single point (56 atoms, 6 k-points, spin-polarised): 2.5 min on 16 vCPUs (Intel Xeon).", "HSE06 DFPT permittivity and Born charges with their ground state (56 atoms, 6 k-points, further k-points of its own for the field's response, spin-polarised): 27 min on 32 vCPUs (Intel Xeon).", "PBEsol+U single point (56 atoms, 18 k-points, spin-polarised): 38 s on 4 vCPUs (AMD EPYC 9R45).", "PBEsol+U single point (56 atoms, 60 k-points, spin-polarised): 59 s on 16 vCPUs (Intel Xeon).", "PBEsol+U relaxation (56 atoms, 18 k-points, spin-polarised, 6 steps): 76 s on 16 vCPUs (Intel Xeon Platinum 8259CL).", "PBEsol+U single point with band energies, 2 runs (56 atoms, 60 k-points, spin-polarised): 64 s (bands at 14 k-points) and 74 s (bands at 37 k-points) on 16 vCPUs (Intel Xeon).", "PBEsol+U DFPT Γ-point phonons, permittivity and Born charges with their ground state (56 atoms, 18 k-points, further k-points of its own for the field's response, spin-polarised): 12 min on 16 vCPUs (Intel Xeon).", "Together these used 74 vCPU-hours."]}}